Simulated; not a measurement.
{"formula": "Ba5IrAu2", "space_group": "C2/c", "property": "electric field gradients and quadrupole couplings", "method": {"name": "r²SCAN", "program": "dft", "known_error": "These runs use's own PAW data, which differ from the ground state's."}, "notes": ["The gradients are for atoms at rest. Vzz is the tensor's principal value of largest size. A coupling is the size of eQVzz/h, for the isotope's tabulated quadrupole moment Q (Stone, IAEA, INDC(NDS)-0833, 2021). A site's number counts its element's sites in the structure's order.", "Spin–orbit coupling is left out, which can move the gradients at and beside Ir and Au. In our tests it moved some heavy elements' by next to nothing, and Bi's in Bi₂Se₃ by over half."], "caution": "Some of these results are doubtful; see the notes after them.", "values": {"sites": {"Ba1": {"Vzz_1e21_V_per_m2": -6.17, "asymmetry": 0.96, "isotope": "137Ba", "quadrupole_coupling_size_MHz": 35.2, "highest_NQR_line_MHz": 20.1}, "Ba2": {"Vzz_1e21_V_per_m2": 6.06, "asymmetry": 0.66, "isotope": "137Ba", "quadrupole_coupling_size_MHz": 34.6, "highest_NQR_line_MHz": 18.5}, "Ba3": {"Vzz_1e21_V_per_m2": -7.88, "asymmetry": 0.48, "isotope": "137Ba", "quadrupole_coupling_size_MHz": 45.0, "highest_NQR_line_MHz": 23.3}, "Ir": {"Vzz_1e21_V_per_m2": 5.45, "asymmetry": 0.4, "isotope": "191Ir", "quadrupole_coupling_size_MHz": 107, "highest_NQR_line_MHz": 55.2}, "Au": {"Vzz_1e21_V_per_m2": -10.1, "asymmetry": 0.68, "Vzz_axis": "at 72° to its shortest bond (to Ba)", "isotope": "197Au", "quadrupole_coupling_size_MHz": 134, "highest_NQR_line_MHz": 71.9}}}, "structure": {"cell": {"a": 19.15, "b": 7.773, "c": 8.554, "beta": 96.86}, "sites": [["Ba", "4e", 0, 0.0694, 0.25], ["Ba", "8f", 0.102, 0.3882, 0.9209], ["Ba", "8f", 0.2126, 0.0686, 0.3029], ["Ir", "4c", 0.25, 0.25, 0], ["Au", "8f", 0.0958, 0.2088, 0.568]], "relaxed_in": "r²SCAN", "starting_structure": "a calculated one from the Alexandria database"}, "ground_state": {"method": "r²SCAN", "program": "dft", "energy_above_hull_meV_per_atom": null, "magnetic_order": "none"}, "notes_on_the_results": {"notes": ["By Löwdin's projections in the DFT code, Au's d orbitals hold 9.72 electrons, and dxy + dx²−y² − (dxz + dyz)/2 − dz² is −0.02, with z along the axis of Vzz. These counts move charge from anions to cations, so they compare only between sites with like neighbours, and to about 0.03 electron. A positive imbalance makes Vzz more positive, but uneven p orbitals, which aren't counted, often outweigh it.", "The gradient at Au is less sure than the known error says. Those of linear gold(I) were 11 to 38% too small, and those of square-planar gold(III) up to 1.9 mm/s off, most of all where the measured one is near zero.", "The gradient at Ir is less sure than the known error says.", "At Ba1, Ba2, Ba3 and Ir, a coarser mesh of k-points may change the gradient by up to a quarter, or by 0.04 × 10²¹ V/m² where it is small.", "Where the asymmetry is near 1, Vzz's sign and axis say little.", "The remaining notes are on the crystal's structure and ground state.", "We don't give the energy above the hull, which is in doubt."]}, "run_times": {"this_property": ["r²SCAN single point with electric field gradients (16 atoms, 360 k-points): 89 s on 16 vCPUs (Intel Xeon).", "r²SCAN single point with electric field gradients on a coarser k-mesh as a check (16 atoms, 162 k-points): 3.0 min on 4 vCPUs (Intel Xeon).", "r²SCAN single point (16 atoms, 162 k-points): 53 s on 16 vCPUs (Intel Xeon).", "Together these used 50 vCPU-minutes."]}}